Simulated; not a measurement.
{"formula": "LaIr3", "space_group": "R-3m", "property": "the formation energy and the cohesive energy", "method": {"name": "the RPA on formation and cohesion, starting from the crystal as relaxed in r²SCAN", "program": "VASP 6.6.1", "as_run": ["VASP calculated the energy by the RPA, with exact exchange, on r²SCAN's orbitals, for the structure that r²SCAN relaxed, and moved no atom."], "by_quantity": ["formation energy: RPA"], "in_general": "Exact exchange plus correlation in the random-phase approximation (RPA), on r²SCAN's orbitals, for the relaxed crystal, its elements and most free atoms, without vibrations. It takes metals and magnets. In our tests it missed 41 measured formation enthalpies by 0.05 eV per atom on average, and r²SCAN by 0.07. Twelve light insulators' cohesive energies were 0.1 to 0.4 eV per atom below the measurements in Goldzak et al. (2022). VASP gives the exchange and correlation energies. In a second check, our DFT code repeats them for the crystal and most elements, but no free atom. Our own scripts combine and extrapolate runs with several cutoffs, k-meshes, boxes and frozen cores.", "caveats": ["The error is judged from the changes with the k-mesh and from tests against a second program. It leaves out the RPA's own error.", "The RPA's orbitals, r²SCAN's and not PBEsol's, were chosen here partly because they matched measured energies and volumes slightly better, in tests that may have included this crystal."]}, "notes": ["VASP calculated the energy by the RPA, with exact exchange, on r²SCAN's orbitals, for the structure that r²SCAN relaxed, and moved no atom.", "The error is judged from the changes with the k-mesh and from tests against a second program. It leaves out the RPA's own error. Between two forms of one formula the elements cancel, which usually leaves an error of 0.01 to 0.025 eV per atom. The calculations went as far as 64 k-points for LaIr₃, with reduced cutoffs on the finest mesh."], "values": {"formation_energy_by_the_RPA_in_eV_per_atom": -0.5, "cohesive_energy_by_the_RPA_in_eV_per_atom": null}, "structure": {"cell": {"a": 5.388, "c": 26.555}, "sites": [["La", "3a", 0, 0, 0], ["La", "6c", 0, 0, 0.1395], ["Ir", "3b", 0, 0, 0.5], ["Ir", "6c", 0, 0, 0.3313], ["Ir", "18h", 0.164, 0.836, 0.4133]], "relaxed_in": "r²SCAN", "starting_structure": "a calculated one from the Materials Project"}, "notes_on_the_results": {"notes": ["Formation energy by the RPA: −0.50 ± 0.03 eV per atom, from double hcp La (space group P6_3/mmc) and fcc Ir (space group Fm-3m), whose energies were found beforehand. Solid La and Ir are as r²SCAN+rVV10 relaxed them.", "r²SCAN itself gives a formation energy of −0.581 eV per atom.", "There is no cohesive energy by the RPA, since this set-up has no energy for a free atom of La. r²SCAN itself gives a cohesive energy of 6.91 eV per atom."], "on_the_method": {"uncertainty_of_the_calculation": {"formation energy": "0.03 eV per atom"}}}, "run_times": {"this_calculation": ["Choice of k-meshes: 1 s on 4 vCPUs (Intel Xeon).", "VASP, r²SCAN ground state (12 atoms, 864 k-points): 8.2 min on 16 vCPUs (Intel Xeon).", "VASP, RPA@r²SCAN total energy with its ground state (12 atoms, 2×2×2 k-mesh, 400 eV cutoff, all bands, 267 eV response cutoff): 1.8 h on 32 vCPUs (Intel Xeon).", "VASP, RPA@r²SCAN total energy at reduced cutoffs with its ground state, 3 runs (12 atoms, 320 eV cutoff, bands to 199 eV, 136 eV response cutoff): from 7.5 min (2×2×2 k-mesh) to 2.5 h (4×4×4 k-mesh) on 32 vCPUs (Intel Xeon), summing to 3.3 h.", "Together these used 165 vCPU-hours."]}}